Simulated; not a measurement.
{"formula": "NaMoO2", "space_group": "P2/c", "property": "orbital make-up of the electronic states", "method": {"name": "r²SCAN+U (U = 2.7 eV on Mo), with Löwdin's projections of the states", "program": "our DFT code", "known_error": "In our tests on eleven compounds of Cr to Ni, VASP's U, which acts on other orbitals than our DFT code's, gave the d states 1 to 9 points more of the valence edge, in one made the lowest empty state another band's, and moved the d states' centre up by up to 0.4 eV and the anion's p down by up to 0.6 in the five where those were compared, while another choice of orbitals often changes a share by 10 to 60% of itself."}, "notes": ["Our DFT code projects the states on free atoms' orbitals, made orthogonal by Löwdin's method, and our own script averages over energy, so counts and shares are approximate.", "A shell's centre is the mean energy of the middle 80% of its filled states, over all its element's atoms, and its marks are the means around their 10% and 90% points. Its count includes its share of the bonds, so a formally empty shell has one too.", "What a shell has below the lowest energy that is counted, as in the 2s bands of N, O and F, is left out, so its count can be short.", "Energies are from the valence-band top, and states are counted down to −12 eV. A shell may have gaps between its marks, so its centre is a mean and needn't be a level. Weight in a distant band can pull a mark far out, and the centre too.", "The U lowers the filled states of the shell that it acts on and raises the empty ones, so these figures depend on its size.", "The shares of the highest filled and the lowest empty state are means over any states that are degenerate with them. Those within 0.3 eV can differ, since a flatter band nearby can outweigh that state.", "The rest of the states lies in shells that aren't named, such as most elements' outer s, or in no orbital, as between the atoms. At the lowest empty state it is so large that the named shells are a poor description. Most metals' empty p shells aren't projected on, so their neighbours' counts and shares take in part of that weight.", "The remaining notes are on the crystal's structure and ground state.", "The gap in r²SCAN+U may be too narrow, but a U on Mo or W can also open a gap in a crystal that is really a metal.", "r²SCAN+U can choose the wrong magnetic order, or give one to a crystal that really has none."], "caution": "The crystal's structure or ground state is in some doubt; see the notes after the results.", "structure": {"cell": {"a": 5.692, "b": 3.14, "c": 5.53, "beta": 108.55}, "sites": [["Na", "2e", 0, 0.2461, 0.25], ["Mo", "2f", 0.5, 0.7653, 0.25], ["O", "4g", 0.2873, 0.2643, 0.0104]], "relaxed_in": "r²SCAN+U (U = 2.7 eV on Mo)", "starting_structure": "a calculated one from the Open Quantum Materials Database"}, "values": {"filled_shells": {"Mo 4d": {"electrons_per_atom": 4.1, "centre_eV": -2.91, "lower_mark_eV": -5.9, "upper_mark_eV": -0.3}, "O 2p": {"electrons_per_atom": 5.1, "centre_eV": -3.85, "lower_mark_eV": -5.5, "upper_mark_eV": -1.6}}, "shares_within_0.3_eV_of_the_valence_band_top_percent": {"Mo 4d": 60, "O 2p": 37, "the rest": 3}, "shares_within_0.3_eV_of_the_conduction_band_bottom_percent": {"Mo 4d": 83, "O 2p": 9, "the rest": 8}, "shares_of_the_highest_filled_state_percent": {"Mo 4d": 56, "O 2p": 42, "the rest": 2}, "shares_of_the_lowest_empty_state_percent": {"Mo 4d": 1, "O 2p": 1, "the rest": 98}}, "ground_state": {"method": "r²SCAN+U", "program": "our DFT code", "energy_above_hull_meV_per_atom": 0, "magnetic_order": "antiferromagnetic"}, "notes_on_the_results": {"notes": ["The remaining notes are on the crystal's structure and ground state.", "The crystal's relaxation began in space group P-1 with 16 atoms in the primitive cell, and ended within 0.03 Å of the higher symmetry of space group P2/c.", "The lowest calculated mixture of competing phases rests on the fitted energy of Mo, with which that metal's compounds are usually off by 0.1 eV for each of its atoms, and seldom by over 0.3. Alloys and other metal-rich compounds of Mo are left out in r²SCAN+U, and one of them might lower the mixture.", "A U works against bonds between atoms of Mo or W, and favours moments in their place. In this crystal, atoms of Mo or W have moments, and their polyhedra share edges or faces. Not all such neighbours really bond. But if these do, their moments, their couplings and the gap may be false, and a form with shorter bonds may be more stable. An oxide may also seem much more stable than it is: of 36 with such moments, the U lowered the energy above the hull in 28, and by over 100 meV per atom in 11."]}, "run_times": {"this_property": ["Our DFT code, r²SCAN+U single point with density of states (32 atoms, 48 k-points, 486-point k-mesh for the density of states, spin-polarised): 7.8 min on 16 vCPUs (Intel Xeon)."]}}